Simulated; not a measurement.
{"formula": "Ca2NiCu3Sb4", "space_group": "P-4m2", "property": "optical response and colour of a metal", "method": {"name": "r²SCAN", "program": "dft", "known_error": "In our tests on 21 metals, its reflectance near 633 nm missed the measured one by 4 percentage points in the median, but by 19 to 28 in copper, TiN and AuAl₂, and in an earlier test by 38 in VN."}, "notes": ["The spectrum is that of independent particles, without local fields or spin–orbit coupling. The free electrons' damping isn't calculated, but taken as 0.1 eV. The transitions between bands are smeared by 0.1 eV, and their lifetimes, which would smooth peaks and dips, are left out.", "A reflectance is a flat surface's at normal incidence, and the colour is that of its mirror reflection in daylight. They and ε are means over polarisations. The film is free-standing and has that mean ε, and the sunlight is AM1.5G. The sphere is far smaller than the wavelength, and a value for a range is a mean over photon energy. The dip is the lowest clear local minimum from 390 to 750 nm, and its place is only rough.", "r²SCAN puts the filled d bands of Cu too high, so any transitions from them begin too low, in a true metal by some tenths of an eV.", "The lowest plasmon is taken as the first energy at which ε₁ rises through zero with an ε₂ under 2, or under 5 if that zero is sharp. The strongest peak of energy loss can lie far higher. Over 8 eV ε₁ often grazes zero, so the plasmon can be many eV wide, and another zero could have counted. Its energy hasn't been tested against measurement."], "structure": {"cell": {"a": 4.455, "c": 10.631}, "sites": [["Ca", "2g", 0, 0.5, 0.2275], ["Ni", "1a", 0, 0, 0], ["Cu", "1b", 0.5, 0.5, 0], ["Cu", "2g", 0, 0.5, 0.6374], ["Sb", "1c", 0.5, 0.5, 0.5], ["Sb", "1d", 0, 0, 0.5], ["Sb", "2g", 0, 0.5, 0.8744]], "relaxed_in": "r²SCAN", "starting_structure": "a calculated one from the Alexandria database"}, "values": {"unscreened_plasma_energy_of_free_electrons_eV": 4.23, "least_unscreened_plasma_energy_over_polarisations_eV": 3.28, "polarisation_of_plasmon_and_onset": "across c", "lowest_plasmon_eV": 14.15, "interband_onset_eV": null, "reflectance_percent": {"450 nm": 49, "550 nm": 44, "633 nm": 37, "650 nm": 38}, "permittivity_at_633_nm": {"ε1": 6.7, "ε2": 8.3}, "dip_in_reflectance": {"wavelength_nm": 630, "reflectance_percent": 37}, "interband_ε2": {"0.5 eV": 86, "0.75 eV": 45, "1 eV": 19, "1.25 eV": 8.1, "1.5 eV": 6.0, "2 eV": 9.2, "3 eV": 11, "5 eV": 6.6}, "colour_CIELAB": {"L*": 72, "a*": -5, "b*": -6, "C*": 8}, "sunlight_absorbed_by_an_opaque_piece_percent": 43, "daylight_through_a_10_nm_film_percent": 31, "width_of_hyperbolic_range_eV": 0.3, "absorption_of_a_small_sphere_in_water_um2_per_um3": {"400 to 700 nm": 18, "700 to 1350 nm": 8.3}, "mean_interband_ε2_from_800_to_2500_nm": 28}, "ground_state": {"method": "r²SCAN", "program": "dft", "energy_above_hull_meV_per_atom": 105, "magnetic_order": "none"}, "notes_on_the_results": {"notes": ["The free electrons' plasma energy is 4.23 eV (4.6 across c and 3.3 along c). The plasmon is given for light polarised across c, where the crystal conducts best. That polarisation's ε₁ first rises through zero at 1.92 eV, but with an ε₂ of 6.9 that is too damped to count as a plasmon. The lowest zero that is sharp, or has little loss, is the plasmon at 14.15 eV.", "Up to 8 eV, the mean ε₂ of the transitions between bands has local peaks of 17 at 2.4 eV and 12 at 4.2 eV. For light polarised across c, the ε₂ of the transitions between bands is already over 1 at 0.3 eV, the lowest energy that is looked at, so no onset is given. A clear window, in which it stays under 1 just above the plasmon, is looked for only where the plasmon lies under 5 eV.", "At 633 nm, depending on the polarisation, it reflects 35% across c and 42% along c, a contrast of 8 points by the unrounded values.", "Between 0.5 and 5 eV, a small sphere of it in water absorbs with its most prominent peak at 1.81 eV, where its cross-section for each volume is 22 μm² per μm³ and ε is −3.2 + 6.2i for the polarisation that absorbs most. By 5 eV that cross-section has risen further, to 80. The sphere's plasmon needs ε₁ near −3.5 and a small ε₂.", "From 1.40 eV to 1.70 eV the crystal is hyperbolic: ε₁ is negative for one polarisation and positive for another, and in both larger in size than ε₂. The loss matters least at 1.47 eV, where ε is −14 + 8.4i across c and 5.7 + 3.4i along c. Its lower end is set by the positive ε₁, and just beyond it ε is 4.1 + 4.2i along c. Its upper end is set by the negative ε₁, and just beyond it ε is −6.4 + 6.4i across c."]}, "run_times": {"this_property": ["r²SCAN single point with independent-particle optics (10 atoms, 294 k-points, 147-point k-mesh for the optics, 155 bands, k·p interpolation between the k-points): 3.1 min on 4 vCPUs (Intel Xeon)."]}}